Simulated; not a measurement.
{"formula": "CaZrO3", "space_group": "Pnma", "property": "relaxed structure and ground state", "method": {"name": "PBE", "program": "dft", "in_general": "The crystal is relaxed with density functional theory in a plane-wave PAW code, using PBE, a GGA functional, with spin. DFT starts from a learned potential's guess (PET-MAD or PET-OMat) where that lies near the starting structure, and from the starting structure too where the guess goes far. A few collinear magnetic orders are tried wherever a moment survives, and the relaxation keeps the starting symmetry unless such an order lowers it. All this is at 0 K, for perfectly ordered crystals, without zero-point energy, spin–orbit coupling, a Hubbard U or long-range dispersion forces."}, "values": {"volume_Å3_per_atom": 13.14, "density_g_per_cm3": 4.53, "formation_energy_eV_per_atom": -3.295, "band_gap_eV": 4.0, "least_direct_gap_eV": 4.0, "magnetic_order": "none"}, "structure": {"cell": {"a": 5.802, "b": 8.067, "c": 5.615}, "sites": [["Ca", "4c", 0.05, 0.25, 0.4867], ["Zr", "4a", 0, 0, 0], ["O", "4c", 0.4589, 0.25, 0.607], ["O", "8d", 0.2006, 0.5569, 0.6982]], "relaxed_in": "PBE", "starting_structure": "a measured one from the Crystallography Open Database", "before_relaxation": {"space_group": "Pnma", "cell": {"a": 5.759, "b": 8.007, "c": 5.583}, "sites": [["Ca", "4c", 0.0495, 0.25, 0.4878], ["Zr", "4a", 0, 0, 0], ["O", "4c", 0.4599, 0.25, 0.6044], ["O", "8d", 0.2, 0.5554, 0.6976]]}}, "measured": ["Measured at an unlisted temperature: a = 5.759 Å, b = 8.007 Å and c = 5.583 Å (Levin et al., Journal of Solid State Chemistry 175, 170, 2003; COD 1532747). The relaxed volume is 2.1% larger. In the measured cell, the relaxed fractional coordinates put every atom within 0.02 Å of its measured place."], "notes_on_the_results": {"notes": ["Relaxed CaZrO₃: space group Pnma, 20 atoms in the primitive cell, 13.14 Å³ per atom, 4.53 g/cm³", "Neighbours: Ca has 8 O at 2.34 to 2.88 Å [1 more O at 3.38 Å]. Zr has 6 O (4 at 2.11 and 2 at 2.12 Å) [ZrO₆ octahedron]. O1 has 2 Zr at 2.12 Å (144° apart) and 2 Ca at 2.34 and 2.47 Å. O2 has 2 Zr at 2.11 Å (146° apart) and 3 Ca (1 at 2.37, 1 at 2.67 and 1 at 2.88 Å). The shortest Ca–Zr distance is 3.30 Å and Ca–Ca 3.93 Å.", "Formation energy: −3.295 eV per atom, from fcc Ca (space group Fm-3m), hcp Zr (space group P6_3/mmc) and O₂ molecules.", "Magnetism: no moments survive from a start with parallel spins.", "Band gap (PBE): 4.00 eV, direct, at Γ."]}, "run_times": {"this_calculation": ["PBE single point, 2 runs (20 atoms): 9 s (36 k-points, spin-polarised) and 22 s (150 k-points) on 4 vCPUs (AMD EPYC).", "PBE relaxation (20 atoms, 36 k-points, 5 steps): 15 s on 4 vCPUs (AMD EPYC).", "PBE single point with band energies (20 atoms, 36 k-points, bands at 72 k-points): 10 s on 16 vCPUs (AMD EPYC).", "PBE single point with band energies (20 atoms, 36 k-points, bands at 25 k-points): 10 s on 4 vCPUs (AMD EPYC).", "Together these used 6.4 vCPU-minutes."]}}